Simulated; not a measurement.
{"material": "ErSb on Ge(001)", "family": "metallic compounds on silicon and germanium", "design": {"semiconductor": "Ge", "face": "(001)", "contact": "ErSb"}, "name": "ErSb on Ge(001)", "semiconductor": "Ge", "semiconductor_face": "(001)", "contact": "ErSb", "contact_structure": "rock salt", "contact_space_group": "Fm-3m", "spin": "none, so any magnetic order is left out", "terminating_element": null, "segregated_element": null, "method": "Periodic cells of alternating semiconductor and contact, each with two interfaces and its own orientation of the contact, which takes the strain. The learned potential PET-MAD chose each cell's endings and arrangement. Our DFT code then relaxed all but the semiconductor's middle in r²SCAN (PAW, 480 eV). A barrier joins r²SCAN's Fermi level to the bulk's HSE06 band edges through the electrostatic potential in that middle, with spin–orbit coupling in the valence edge. It and the interface energy are means of the cell's two interfaces. The interface energy is against the bulk semiconductor and the strained contact, whose strain energy is the learned potential's, at the chemical potentials given, which are in the middle of any range that is left free, and against the pure element for any added atoms. That with no reservoir has each cell at the potentials that favour it least, of those that the two crystals allow. A relaxation has settled once its forces are under 0.12 eV/Å and the next step promises under 0.03 eV, or once they are under 0.35 eV/Å and two steps have gained under 0.03 eV.", "check_against_measurements": {"summary": "This method failed its comparison with measurements on such contacts. Against published barriers of 12 compound contacts on Si and Ge, half of them sputtered nitrides and most with one reading, it was 0.30 eV off (root mean square). The difference between two contacts was 0.36 eV off, which is worse than the 0.26 eV of predicting none, and had the right sign in only 7 of 18 pairs that differ by 0.2 eV or more. Three of the nitrides, including the worst miss, had an amorphous layer at the interface, which the calculation lacks, but it fails without them too. SiGe and interface energies are unchecked. So these values are this method's, and aren't known to be a real contact's.", "properties": {}}, "known_limit": "In the comparison with measurements, six of the seven contacts on Ge whose electron barriers were calculated under 0.35 eV measure 0.49 to 0.60 eV. So a low calculated electron barrier on Ge, or a high one for holes, is probably not a real contact's. Where our DFT code holds a lanthanide's 4f shell in the core, it uses pslibrary's PAW files with an added f projector. That projector was set by agreement with VASP, so a repeat in VASP isn't wholly independent.", "notes": ["the 4f electrons of Er are held in the core, as for a trivalent atom", "every interface is clean and at 0 K; the search lets the outer 3 to 4 Å of each crystal mix, which for a reactive metal can take up most or all of the contact, as that may be only 11 Å thick", "the search is short and can miss the lowest arrangement, and the barriers have no image lowering or band bending", "the k-mesh is shifted to leave out the zone's centre, so states at a band's very edge aren't sampled; a negative barrier means that the Fermi level lies in the band, and its size is rough", "VASP supplied the band edges' small steps from the k-mesh to the true extrema, and the spin–orbit shift", "the learned potential was given Y in place of Er"], "caution": "Some of these results are doubtful; see the notes after them.", "electron_barrier_eV": 0.3, "hole_barrier_eV": 0.35, "hse06_band_gap_eV": 0.65, "interface_energy_J_per_m2": 0.84, "interface_energy_with_no_reservoir_J_per_m2": 1.32, "values_are": "means over the cells", "cells_without_a_result": 0, "barrier_standard_error_eV": 0.1, "barrier_standard_error_is": "from the 0.14 eV by which such a contact's cells usually scatter", "chemical_potentials_against_the_elements_eV": {"Ge": 0.0, "Er": -1.34, "Sb": -1.34}, "cells": [{"contact_face": "(311)", "contact_strains_percent": [6.8, -3.4], "area_angstrom2": 96.6, "formula": "Er23Ge95Sb18", "electron_barrier_eV": 0.25, "hole_barrier_eV": 0.41, "interface_energy_J_per_m2": 0.72, "rough_electron_barriers_at_the_semiconductors_upper_and_lower_faces_from_the_field_in_its_middle_eV": [0.3, 0.19], "k_mesh": [4, 2, 1], "largest_force_eV_per_angstrom": 0.086, "relaxation_settled": true, "thickest_mixed_layer_angstrom": 0.7, "contact_atoms": 41, "contact_atoms_over_3.6_angstrom_from_the_semiconductors": 22, "structure_from_the_learned_potential": {"lattice_angstrom": [[-8.027, 0.0, 0.0], [-4.013, -12.04, 0.0], [0.955, -4.515, 35.099]], "species": ["Sb", "Sb", "Sb", "Er", "Er", "Er", "Sb", "Sb", "Sb", "Er", "Er", "Er", "Ge", "Ge", "Ge", "Ge", "Ge", "Ge", "Er", "Ge", "Ge", "Ge", "Ge", "Ge", "Ge", "Ge", "Ge", "Ge", "Ge", "Ge", "Ge", "Ge", "Ge", "Ge", "Ge", "Ge", "Ge", "Ge", "Ge", "Ge", "Ge", "Ge", "Ge", "Ge", "Ge", "Ge", "Ge", "Ge", "Ge", "Ge", "Ge", "Ge", "Ge", "Ge", "Ge", "Ge", "Ge", "Ge", "Ge", "Ge", "Ge", "Ge", "Ge", "Ge", "Ge", "Ge", "Ge", "Ge", "Ge", "Ge", "Ge", "Ge", "Ge", "Ge", "Ge", "Ge", "Ge", "Ge", "Ge", "Ge", "Ge", "Ge", "Ge", "Ge", "Ge", "Ge", "Ge", "Ge", "Ge", "Ge", "Ge", "Ge", "Ge", "Ge", "Ge", "Ge", "Ge", "Ge", "Ge", "Ge", "Ge", "Ge", "Ge", "Er", "Ge", "Ge", "Ge", "Ge", "Ge", "Er", "Er", "Er", "Sb", "Sb", "Sb", "Er", "Er", "Er", "Sb", "Sb", "Sb", "Er", "Er", "Er", "Sb", "Sb", "Sb", "Er", "Er", "Er", "Sb", "Sb", "Sb", "Er", "Er", "Er"], "cartesian_positions_angstrom": [[-4.343, -12.101, -14.279], [-5.752, -8.171, -14.043], [-7.121, -4.107, -14.103], [-5.787, -1.543, -13.242], [-4.495, -5.594, -13.083], [-11.026, -9.626, -13.08], [-3.229, -2.95, -12.414], [-9.784, -6.981, -12.305], [-8.449, -11.09, -12.196], [-1.791, -0.263, -11.728], [-8.688, -4.28, -11.451], [-7.209, -8.394, -11.431], [-6.792, -1.976, -10.286], [-5.68, -6.0, -10.22], [-10.722, -9.979, -10.111], [-5.225, -9.974, -10.014], [-2.911, -6.073, -9.972], [-1.124, -1.982, -9.578], [-4.016, -1.969, -9.558], [-6.082, -4.035, -8.734], [-10.223, -11.984, -8.707], [-5.949, -7.976, -8.611], [-10.22, -8.064, -8.607], [-1.902, -4.129, -8.521], [-5.889, -11.855, -8.468], [-8.083, -8.028, -7.282], [-8.094, -11.988, -7.224], [-4.031, -3.982, -7.159], [-7.948, -4.113, -7.064], [-4.044, -8.008, -7.032], [-11.983, -12.05, -6.986], [-8.015, -6.12, -5.688], [-8.017, -2.064, -5.664], [-4.02, -5.978, -5.678], [-4.012, -1.958, -5.72], [-8.043, -9.995, -5.75], [-4.014, -10.017, -5.631], [-6.02, -10.033, -4.257], [-6.02, -6.02, -4.257], [-10.033, -10.033, -4.257], [-2.007, -6.02, -4.257], [-2.007, -2.007, -4.257], [-6.02, -2.007, -4.257], [-6.02, -8.027, -2.838], [-6.02, -4.013, -2.838], [-10.033, -8.027, -2.838], [-2.007, -4.013, -2.838], [-2.007, 0.0, -2.838], [-6.02, 0.0, -2.838], [-4.013, -12.04, -1.419], [-4.013, -8.027, -1.419], [-8.027, -12.04, -1.419], [-8.027, -8.027, -1.419], [-8.027, -4.013, -1.419], [-4.013, -4.013, -1.419], [-4.013, -10.033, 0.0], [-4.013, -6.02, 0.0], [-8.027, -10.033, 0.0], [-8.027, -6.02, 0.0], [-8.027, -2.007, 0.0], [-4.013, -2.007, 0.0], [-6.02, -2.007, 1.419], [-10.033, -10.033, 1.419], [-2.007, -2.007, 1.419], [-6.02, -10.033, 1.419], [-6.02, -6.02, 1.419], [-2.007, -6.02, 1.419], [-6.02, 0.0, 2.838], [-10.033, -8.027, 2.838], [-2.007, 0.0, 2.838], [-6.02, -8.027, 2.838], [-6.02, -4.013, 2.838], [-2.007, -4.013, 2.838], [-4.013, -4.013, 4.257], [-8.027, -12.04, 4.257], [-8.027, -4.013, 4.257], [-4.013, -12.04, 4.257], [-4.013, -8.027, 4.257], [-8.027, -8.027, 4.257], [-3.974, -2.0, 5.684], [-8.031, -10.03, 5.691], [-8.038, -2.008, 5.679], [-4.037, -10.027, 5.686], [-4.0, -6.024, 5.68], [-8.051, -6.033, 5.682], [-6.007, -1.96, 7.032], [-6.025, -6.084, 7.068], [-10.054, -9.951, 7.084], [-2.015, -5.964, 7.143], [-6.034, -10.107, 7.157], [-1.988, -2.052, 7.18], [-6.059, -4.018, 8.352], [-10.044, -11.97, 8.421], [-6.067, -8.072, 8.572], [-10.042, -7.961, 8.564], [-1.999, -0.08, 8.655], [-1.987, -4.03, 8.686], [-4.171, -4.159, 9.896], [-7.869, -3.897, 9.982], [-4.172, -0.012, 9.963], [-7.863, -0.022, 10.057], [-8.089, -8.097, 10.079], [-4.003, -8.114, 10.093], [-6.272, -10.162, 11.015], [-4.851, -2.122, 11.139], [-7.272, -5.969, 11.206], [-7.366, -1.983, 11.483], [-4.574, -6.113, 11.524], [-3.494, -10.174, 11.706], [-9.936, -7.827, 12.546], [-8.961, -11.83, 12.816], [-3.187, -3.726, 12.798], [-2.145, -0.963, 13.455], [-8.668, -5.195, 13.489], [-7.463, -9.224, 13.674], [-7.624, -2.481, 14.429], [-6.025, -6.57, 14.318], [-4.763, -10.559, 14.514], [-3.397, -7.999, 15.316], [-4.824, -3.959, 15.306], [-6.2, -0.019, 15.524], [-2.096, -5.462, 16.328], [-3.418, -1.416, 16.306], [-8.838, -9.466, 16.411], [-6.13, -10.886, 17.285], [-7.423, -6.872, 17.166], [-8.819, -2.872, 17.256], [-4.788, -8.318, 18.155], [-6.078, -4.299, 18.082], [-7.514, -0.302, 18.273], [-4.82, -1.722, 19.151], [-10.199, -9.768, 19.196], [-3.467, -5.75, 19.065], [-7.468, -11.178, 20.01], [-8.799, -7.172, 19.96], [-2.2, -3.167, 20.025]]}, "structure_relaxed_in_r2scan": {"lattice_angstrom": [[-8.027, 0.0, 0.0], [-4.013, -12.04, 0.0], [0.877, -4.466, 34.843]], "species": ["Sb", "Sb", "Sb", "Er", "Er", "Er", "Sb", "Sb", "Sb", "Er", "Er", "Er", "Ge", "Ge", "Ge", "Ge", "Ge", "Ge", "Er", "Ge", "Ge", "Ge", "Ge", "Ge", "Ge", "Ge", "Ge", "Ge", "Ge", "Ge", "Ge", "Ge", "Ge", "Ge", "Ge", "Ge", "Ge", "Ge", "Ge", "Ge", "Ge", "Ge", "Ge", "Ge", "Ge", "Ge", "Ge", "Ge", "Ge", "Ge", "Ge", "Ge", "Ge", "Ge", "Ge", "Ge", "Ge", "Ge", "Ge", "Ge", "Ge", "Ge", "Ge", "Ge", "Ge", "Ge", "Ge", "Ge", "Ge", "Ge", "Ge", "Ge", "Ge", "Ge", "Ge", "Ge", "Ge", "Ge", "Ge", "Ge", "Ge", "Ge", "Ge", "Ge", "Ge", "Ge", "Ge", "Ge", "Ge", "Ge", "Ge", "Ge", "Ge", "Ge", "Ge", "Ge", "Ge", "Ge", "Ge", "Ge", "Ge", "Ge", "Ge", "Er", "Ge", "Ge", "Ge", "Ge", "Ge", "Er", "Er", "Er", "Sb", "Sb", "Sb", "Er", "Er", "Er", "Sb", "Sb", "Sb", "Er", "Er", "Er", "Sb", "Sb", "Sb", "Er", "Er", "Er", "Sb", "Sb", "Sb", "Er", "Er", "Er"], "cartesian_positions_angstrom": [[-4.35, -12.177, -14.125], [-5.744, -8.197, -13.98], [-7.091, -4.159, -14.006], [-5.757, -1.586, -13.188], [-4.464, -5.635, -12.97], [-11.072, -9.656, -13.043], [-3.211, -2.978, -12.353], [-9.777, -7.055, -12.28], [-8.498, -11.1, -12.172], [-1.877, -0.248, -11.664], [-8.643, -4.402, -11.422], [-7.206, -8.431, -11.43], [-6.753, -2.065, -10.191], [-6.022, -6.005, -10.267], [-10.757, -9.976, -10.089], [-5.259, -9.987, -9.977], [-2.974, -6.045, -10.04], [-1.105, -2.025, -9.594], [-3.963, -1.999, -9.555], [-6.083, -4.092, -8.71], [-10.195, -11.994, -8.691], [-6.025, -7.961, -8.62], [-10.226, -8.016, -8.631], [-1.815, -4.187, -8.534], [-5.918, -11.906, -8.471], [-8.116, -8.024, -7.248], [-8.095, -12.004, -7.172], [-3.992, -4.006, -7.183], [-7.915, -4.062, -7.024], [-4.075, -8.009, -7.087], [-11.986, -12.044, -7.005], [-8.017, -6.091, -5.684], [-8.011, -2.03, -5.65], [-4.018, -6.01, -5.692], [-4.011, -1.99, -5.717], [-8.047, -9.986, -5.729], [-4.021, -10.005, -5.654], [-6.02, -10.033, -4.257], [-6.02, -6.02, -4.257], [-10.033, -10.033, -4.257], [-2.007, -6.02, -4.257], [-2.007, -2.007, -4.257], [-6.02, -2.007, -4.257], [-6.02, -8.027, -2.838], [-6.02, -4.013, -2.838], [-10.033, -8.027, -2.838], [-2.007, -4.013, -2.838], [-2.007, 0.0, -2.838], [-6.02, 0.0, -2.838], [-4.013, -12.04, -1.419], [-4.013, -8.027, -1.419], [-8.027, -12.04, -1.419], [-8.027, -8.027, -1.419], [-8.027, -4.013, -1.419], [-4.013, -4.013, -1.419], [-4.013, -10.033, 0.0], [-4.013, -6.02, 0.0], [-8.027, -10.033, 0.0], [-8.027, -6.02, 0.0], [-8.027, -2.007, 0.0], [-4.013, -2.007, 0.0], [-6.02, -2.007, 1.419], [-10.033, -10.033, 1.419], [-2.007, -2.007, 1.419], [-6.02, -10.033, 1.419], [-6.02, -6.02, 1.419], [-2.007, -6.02, 1.419], [-6.02, 0.0, 2.838], [-10.033, -8.027, 2.838], [-2.007, 0.0, 2.838], [-6.02, -8.027, 2.838], [-6.02, -4.013, 2.838], [-2.007, -4.013, 2.838], [-4.013, -4.013, 4.257], [-8.027, -12.04, 4.257], [-8.027, -4.013, 4.257], [-4.013, -12.04, 4.257], [-4.013, -8.027, 4.257], [-8.027, -8.027, 4.257], [-3.966, -2.001, 5.687], [-8.025, -10.028, 5.694], [-8.019, -2.011, 5.683], [-4.035, -10.025, 5.687], [-3.985, -6.026, 5.681], [-8.031, -6.038, 5.688], [-5.991, -1.975, 7.05], [-5.999, -6.074, 7.084], [-10.051, -9.97, 7.083], [-1.999, -5.987, 7.144], [-6.028, -10.086, 7.165], [-1.968, -2.06, 7.176], [-6.027, -4.024, 8.386], [-10.039, -11.983, 8.43], [-6.05, -8.059, 8.606], [-10.015, -7.979, 8.56], [-1.977, -0.075, 8.638], [-1.943, -4.044, 8.67], [-4.125, -4.148, 9.905], [-7.842, -3.95, 9.999], [-4.143, -0.006, 9.95], [-7.845, -0.021, 10.075], [-8.084, -8.117, 10.103], [-3.96, -8.102, 10.119], [-6.258, -10.194, 10.993], [-4.837, -2.087, 11.12], [-7.272, -6.005, 11.274], [-7.339, -2.014, 11.477], [-4.51, -6.076, 11.531], [-3.512, -10.15, 11.721], [-9.946, -7.778, 12.582], [-8.884, -11.802, 12.785], [-3.271, -3.657, 12.831], [-2.123, -0.95, 13.445], [-8.751, -5.117, 13.476], [-7.449, -9.199, 13.603], [-7.61, -2.455, 14.405], [-6.089, -6.527, 14.274], [-4.786, -10.531, 14.485], [-3.434, -7.961, 15.251], [-4.864, -3.935, 15.28], [-6.204, 0.029, 15.416], [-2.109, -5.445, 16.275], [-3.466, -1.394, 16.262], [-8.866, -9.439, 16.324], [-6.162, -10.867, 17.19], [-7.458, -6.855, 17.081], [-8.85, -2.849, 17.157], [-4.827, -8.303, 18.054], [-6.144, -4.284, 18.013], [-7.537, -0.283, 18.139], [-4.866, -1.714, 19.017], [-10.244, -9.753, 19.055], [-3.519, -5.731, 18.939], [-7.542, -11.16, 19.848], [-8.852, -7.17, 19.815], [-2.242, -3.144, 19.849]]}}, {"contact_face": "(100)", "contact_strains_percent": [3.4, 3.4], "area_angstrom2": 80.5, "formula": "Er23Ge75Sb20", "electron_barrier_eV": 0.35, "hole_barrier_eV": 0.3, "interface_energy_J_per_m2": 0.97, "rough_electron_barriers_at_the_semiconductors_upper_and_lower_faces_from_the_field_in_its_middle_eV": [0.5, 0.2], "k_mesh": [4, 4, 1], "largest_force_eV_per_angstrom": 0.116, "relaxation_settled": true, "thickest_mixed_layer_angstrom": 0.6, "contact_atoms": 43, "contact_atoms_over_3.6_angstrom_from_the_semiconductors": 26, "structure_from_the_learned_potential": {"lattice_angstrom": [[4.013, 8.027, 0.0], [-8.027, 4.013, 0.0], [-2.619, 4.447, 37.78]], "species": ["Sb", "Sb", "Er", "Er", "Sb", "Er", "Er", "Sb", "Ge", "Ge", "Ge", "Ge", "Ge", "Er", "Er", "Ge", "Ge", "Ge", "Ge", "Ge", "Ge", "Ge", "Ge", "Ge", "Ge", "Ge", "Ge", "Ge", "Ge", "Ge", "Ge", "Ge", "Ge", "Ge", "Ge", "Ge", "Ge", "Ge", "Ge", "Ge", "Ge", "Ge", "Ge", "Ge", "Ge", "Ge", "Ge", "Ge", "Ge", "Ge", "Ge", "Ge", "Ge", "Ge", "Ge", "Ge", "Ge", "Ge", "Ge", "Ge", "Ge", "Ge", "Ge", "Ge", "Ge", "Ge", "Ge", "Ge", "Ge", "Ge", "Ge", "Ge", "Ge", "Ge", "Ge", "Ge", "Ge", "Ge", "Ge", "Ge", "Er", "Ge", "Ge", "Ge", "Ge", "Ge", "Sb", "Er", "Er", "Er", "Sb", "Er", "Sb", "Sb", "Er", "Er", "Er", "Er", "Sb", "Sb", "Sb", "Sb", "Er", "Er", "Er", "Er", "Sb", "Sb", "Sb", "Sb", "Er", "Er", "Er", "Er", "Sb", "Sb", "Sb", "Sb"], "cartesian_positions_angstrom": [[-5.431, 8.128, -12.873], [-7.532, 3.996, -12.826], [-2.462, 9.105, -12.921], [1.619, 7.062, -12.876], [-3.527, 2.12, -12.808], [-0.409, 2.903, -12.757], [-4.678, 5.204, -12.644], [-1.342, 6.008, -12.431], [-2.956, 5.865, -10.18], [2.748, 5.975, -10.202], [-6.382, 6.021, -10.097], [-2.773, 10.054, -10.134], [-0.982, 2.022, -10.008], [-3.876, 1.974, -9.828], [0.002, 6.084, -9.489], [-2.176, 7.999, -8.746], [-1.977, 3.993, -8.678], [2.195, 8.017, -8.632], [-5.936, 7.992, -8.635], [-6.145, 4.011, -8.625], [-0.005, 8.078, -7.196], [-4.031, 3.979, -7.204], [0.045, 4.078, -7.133], [-4.01, 7.992, -7.098], [-8.003, 3.992, -7.019], [-0.004, 10.044, -5.705], [-4.014, 5.976, -5.707], [-4.013, 9.996, -5.657], [0.003, 2.043, -5.692], [0.007, 6.081, -5.694], [2.007, 6.02, -4.257], [-2.007, 2.007, -4.257], [-2.007, 6.02, -4.257], [-2.007, 10.033, -4.257], [-6.02, 6.02, -4.257], [2.007, 8.027, -2.838], [-2.007, 4.013, -2.838], [-2.007, 8.027, -2.838], [-6.02, 4.013, -2.838], [-6.02, 8.027, -2.838], [-4.013, 8.027, -1.419], [0.0, 0.0, -1.419], [0.0, 4.013, -1.419], [0.0, 8.027, -1.419], [-4.013, 4.013, -1.419], [-4.013, 10.033, 0.0], [0.0, 2.007, 0.0], [0.0, 6.02, 0.0], [0.0, 10.033, 0.0], [-4.013, 6.02, 0.0], [-2.007, 6.02, 1.419], [-2.007, 10.033, 1.419], [-6.02, 6.02, 1.419], [2.007, 6.02, 1.419], [-2.007, 2.007, 1.419], [-2.007, 8.027, 2.838], [-6.02, 4.013, 2.838], [-6.02, 8.027, 2.838], [2.007, 8.027, 2.838], [-2.007, 4.013, 2.838], [0.0, 4.013, 4.257], [0.0, 8.027, 4.257], [-4.013, 4.013, 4.257], [-4.013, 8.027, 4.257], [0.0, 0.0, 4.257], [0.052, 6.018, 5.697], [-0.05, 10.037, 5.701], [-3.968, 6.023, 5.643], [-3.988, 10.025, 5.721], [-0.085, 2.009, 5.673], [-6.03, 6.044, 6.948], [-1.962, 6.004, 7.078], [-2.101, 2.046, 7.149], [2.05, 6.032, 7.192], [-2.003, 10.016, 7.235], [-2.036, 4.057, 8.576], [-6.032, 7.888, 8.568], [-5.979, 4.203, 8.552], [1.94, 8.115, 8.664], [-1.935, 7.868, 8.673], [-3.982, 10.075, 9.668], [0.009, 0.977, 9.9], [-4.036, 7.16, 10.008], [-0.039, 3.663, 10.015], [-3.995, 4.585, 10.044], [0.073, 7.244, 10.102], [-0.054, 8.669, 12.451], [0.75, 5.424, 12.524], [-0.949, 1.593, 12.617], [-5.079, 3.624, 12.681], [-4.173, 10.515, 12.657], [-3.097, 7.57, 12.794], [-6.04, 6.542, 12.707], [-2.142, 4.577, 12.732], [-6.1, 6.526, 15.747], [-2.085, 4.521, 15.759], [-4.109, 10.529, 15.738], [-0.049, 8.487, 15.653], [-1.089, 1.497, 15.707], [-5.102, 3.478, 15.738], [0.918, 5.52, 15.701], [-3.078, 7.544, 15.823], [-5.102, 3.496, 18.808], [-1.084, 1.49, 18.779], [-3.093, 7.516, 18.869], [0.919, 5.516, 18.827], [-4.103, 10.525, 18.854], [-0.083, 8.519, 18.772], [-6.105, 6.518, 18.828], [-2.092, 4.506, 18.841], [-0.065, 8.512, 21.866], [-4.113, 10.499, 21.934], [-2.075, 4.506, 21.902], [-6.103, 6.529, 21.91], [-3.1, 7.529, 21.951], [0.935, 5.518, 21.976], [-5.137, 3.501, 21.881], [-1.064, 1.475, 21.838]]}, "structure_relaxed_in_r2scan": {"lattice_angstrom": [[4.013, 8.027, 0.0], [-8.027, 4.013, 0.0], [-2.583, 4.47, 37.635]], "species": ["Sb", "Sb", "Er", "Er", "Sb", "Er", "Er", "Sb", "Ge", "Ge", "Ge", "Ge", "Ge", "Er", "Er", "Ge", "Ge", "Ge", "Ge", "Ge", "Ge", "Ge", "Ge", "Ge", "Ge", "Ge", "Ge", "Ge", "Ge", "Ge", "Ge", "Ge", "Ge", "Ge", "Ge", "Ge", "Ge", "Ge", "Ge", "Ge", "Ge", "Ge", "Ge", "Ge", "Ge", "Ge", "Ge", "Ge", "Ge", "Ge", "Ge", "Ge", "Ge", "Ge", "Ge", "Ge", "Ge", "Ge", "Ge", "Ge", "Ge", "Ge", "Ge", "Ge", "Ge", "Ge", "Ge", "Ge", "Ge", "Ge", "Ge", "Ge", "Ge", "Ge", "Ge", "Ge", "Ge", "Ge", "Ge", "Ge", "Er", "Ge", "Ge", "Ge", "Ge", "Ge", "Sb", "Er", "Er", "Er", "Sb", "Er", "Sb", "Sb", "Er", "Er", "Er", "Er", "Sb", "Sb", "Sb", "Sb", "Er", "Er", "Er", "Er", "Sb", "Sb", "Sb", "Sb", "Er", "Er", "Er", "Er", "Sb", "Sb", "Sb", "Sb"], "cartesian_positions_angstrom": [[-5.439, 8.098, -12.824], [-7.556, 4.0, -12.784], [-2.498, 9.11, -12.866], [1.621, 7.054, -12.813], [-3.564, 2.101, -12.788], [-0.456, 2.892, -12.728], [-4.703, 5.189, -12.553], [-1.34, 5.998, -12.421], [-2.9, 5.812, -10.141], [2.747, 5.997, -10.159], [-6.428, 6.006, -10.081], [-2.774, 10.053, -10.088], [-1.004, 2.003, -9.99], [-3.902, 1.896, -9.856], [0.016, 6.123, -9.529], [-2.067, 8.006, -8.739], [-1.981, 3.952, -8.643], [2.122, 8.023, -8.631], [-5.938, 7.987, -8.636], [-6.167, 4.007, -8.6], [-0.013, 8.084, -7.12], [-4.048, 3.971, -7.185], [0.055, 4.086, -7.14], [-3.974, 7.994, -7.13], [-8.056, 3.995, -7.023], [-0.004, 10.058, -5.666], [-4.016, 5.992, -5.711], [-4.012, 9.993, -5.667], [-0.0, 2.035, -5.694], [0.012, 6.064, -5.672], [2.007, 6.02, -4.257], [-2.007, 2.007, -4.257], [-2.007, 6.02, -4.257], [-2.007, 10.033, -4.257], [-6.02, 6.02, -4.257], [2.007, 8.027, -2.838], [-2.007, 4.013, -2.838], [-2.007, 8.027, -2.838], [-6.02, 4.013, -2.838], [-6.02, 8.027, -2.838], [-4.013, 8.027, -1.419], [0.0, 0.0, -1.419], [0.0, 4.013, -1.419], [0.0, 8.027, -1.419], [-4.013, 4.013, -1.419], [-4.013, 10.033, 0.0], [0.0, 2.007, 0.0], [0.0, 6.02, 0.0], [0.0, 10.033, 0.0], [-4.013, 6.02, 0.0], [-2.007, 6.02, 1.419], [-2.007, 10.033, 1.419], [-6.02, 6.02, 1.419], [2.007, 6.02, 1.419], [-2.007, 2.007, 1.419], [-2.007, 8.027, 2.838], [-6.02, 4.013, 2.838], [-6.02, 8.027, 2.838], [2.007, 8.027, 2.838], [-2.007, 4.013, 2.838], [0.0, 4.013, 4.257], [0.0, 8.027, 4.257], [-4.013, 4.013, 4.257], [-4.013, 8.027, 4.257], [0.0, 0.0, 4.257], [0.032, 6.014, 5.69], [-0.028, 10.044, 5.694], [-3.973, 6.02, 5.65], [-3.997, 10.023, 5.714], [-0.076, 2.014, 5.677], [-6.031, 6.04, 6.968], [-1.966, 6.005, 7.085], [-2.085, 2.062, 7.148], [2.044, 6.038, 7.177], [-2.004, 10.026, 7.211], [-2.032, 4.067, 8.597], [-6.012, 7.898, 8.568], [-6.012, 4.183, 8.558], [1.957, 8.124, 8.639], [-1.931, 7.9, 8.648], [-4.015, 10.082, 9.66], [-0.006, 0.963, 9.932], [-3.993, 7.192, 9.996], [-0.011, 3.637, 10.016], [-4.021, 4.607, 10.034], [0.087, 7.267, 10.094], [-0.07, 8.66, 12.471], [0.75, 5.414, 12.498], [-0.963, 1.562, 12.629], [-5.069, 3.632, 12.674], [-4.146, 10.489, 12.637], [-3.149, 7.54, 12.783], [-6.077, 6.522, 12.732], [-2.126, 4.573, 12.744], [-6.116, 6.525, 15.75], [-2.084, 4.499, 15.748], [-4.117, 10.52, 15.709], [-0.072, 8.484, 15.664], [-1.096, 1.48, 15.694], [-5.105, 3.475, 15.715], [0.915, 5.51, 15.679], [-3.088, 7.526, 15.786], [-5.105, 3.494, 18.765], [-1.082, 1.486, 18.745], [-3.096, 7.516, 18.806], [0.915, 5.516, 18.781], [-4.105, 10.518, 18.805], [-0.078, 8.515, 18.738], [-6.102, 6.51, 18.785], [-2.096, 4.504, 18.8], [-0.077, 8.509, 21.793], [-4.11, 10.504, 21.834], [-2.069, 4.507, 21.816], [-6.109, 6.53, 21.827], [-3.096, 7.527, 21.871], [0.931, 5.512, 21.919], [-5.134, 3.497, 21.826], [-1.068, 1.475, 21.784]]}}], "notes_on_the_results": {"notes": ["at electron barriers under 0.28 eV the Fermi level is inside r²SCAN's own conduction band, whose electrons may hold the barrier up", "the search could add or remove atoms at the chemical potentials given, as if from a reservoir, and the interface energy includes what that gained; had the two crystals been their only source, with pure elements left over, the same cells would give 1.32 J/m², or less if those elements reacted in turn"]}, "run_times": ["structure search with the learned potential PET-MAD, 2 runs (118 to 136 atoms): 360 to 411 s each on 16 vCPUs (Intel Xeon).", "r²SCAN relaxation in our DFT code, 2 runs (118 to 136 atoms): 125 to 213 s each on 16 vCPUs (Intel Xeon).", "r²SCAN single point in our DFT code (136 atoms): 530 s on 16 vCPUs (AMD EPYC).", "r²SCAN single point in our DFT code (118 atoms): 245 s on 16 vCPUs (AMD EPYC)."]}